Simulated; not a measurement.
{"material": "amorphous Be₀.₆Nd₀.₄O₁.₂ on InP", "family": "amorphous insulators on silicon, germanium and other cubic channels", "design": {"channel": "InP", "host": "Be", "guest": "Nd", "share": 0.4, "nitrogen": 0}, "what": "one cell of amorphous Be₀.₆Nd₀.₄O₁.₂", "formula": "Be33Nd22O66", "method": "Quenched from the melt with the learned potential PET-MAD, which also gave the vibrations, and relaxed with its cell in r²SCAN (our DFT code). The gap with vibrations is from one snapshot, so its difference from the gap at rest is noisy. A gap is at Γ. It passes over one filled level for every 20 anions, and up to as many empty ones that are spread over fewer than ten atoms. The optical permittivity is from r²SCAN in VASP.", "check_against_measurements": {"summary": "This method failed its check, against internal photoemission from one group on 12 channels and photoemission from seven groups on silicon. Between channels, a change in the insulator's conduction edge over the channel's valence edge was 0.68 eV off (root mean square), where 0.5 was allowed and predicting no change gives 0.70. A change of insulator was 0.69 eV off for electrons, against 0.64, and 0.87 for holes, against 0.92. Without silica, both were about twice as far off as predicting no change. Against internal photoemission, the conduction edges of insulators other than silica lay 0.5 eV too low on silicon, on average, and 0.5 eV too high on germanium. Barriers for holes were 0.7 eV too high on average, and Al₂O₃'s and HfO₂'s on silicon 0.9 to 2.3 eV too high. Nine of the alloy channels weren't compared, SiGe among them. The channel's gap, which the barrier for electrons subtracts, is unchecked, as are the density, the permittivity and the bonds.", "properties": {}}, "known_limit": "Where our DFT code holds a lanthanide's 4f shell in the core, it uses pslibrary's PAW files with an added f projector. That projector was set by agreement with VASP, so a repeat in VASP isn't wholly independent.", "caveats": ["The learned potential treated Nd as La. DFT has Nd with its 4f shell in the core, so the edges leave out any 4f levels.", "By our own rule, a cell is partly crystallised if its cations' strongest Bragg peak is over half a perfect crystal's. Glassy ones have 0.15 to 0.4 of it, and some lie between.", "The hybrid's gaps of these glasses can miss those of real films by about 2 eV either way. Silica's is 9.9 eV against a measured 8.9 (Afanas'ev and Stesmans, 2000)."], "quench_ps": 14.7, "partly_crystallised": false, "density_g_cm3": 5.273, "optical_permittivity_zz": 3.564, "gap_ev": {"r2scan": 4.183, "hse06": 5.227, "dielectric_dependent_pbe0": 6.246, "dielectric_dependent_pbe0_with_vibrations": 5.757}, "cations": {"Be": {"anions_around": 3.606, "median_bond_angstrom": 1.614}, "Nd": {"anions_around": 7.227, "median_bond_angstrom": 2.444}}, "largest_force_left_ev_angstrom": 0.048, "structure_from_learned_potential": {"lattice_angstrom": [[11.44, 0.0, 0.0], [0.0, 11.44, 0.0], [0.0, 0.0, 11.44]], "sites_fractional": [["O", 0.8174, 0.9813, 0.6157], ["O", 0.2226, 0.8656, 0.8895], ["O", 0.7919, 0.2512, 0.6652], ["O", 0.5165, 0.9274, 0.4924], ["O", 0.777, 0.8634, 0.9369], ["O", 0.5226, 0.0656, 0.2978], ["O", 0.0073, 0.5895, 0.481], ["Nd", 0.1837, 0.7378, 0.4284], ["Nd", 0.3497, 0.9153, 0.7375], ["Nd", 0.9521, 0.0222, 0.2349], ["O", 0.1183, 0.3651, 0.1419], ["O", 0.7685, 0.1462, 0.2561], ["O", 0.1658, 0.6773, 0.6322], ["O", 0.2682, 0.4016, 0.3608], ["Be", 0.4488, 0.136, 0.9403], ["O", 0.5076, 0.8238, 0.2789], ["Be", 0.9627, 0.1834, 0.4493], ["Be", 0.8062, 0.2415, 0.7977], ["Nd", 0.606, 0.6228, 0.6569], ["Nd", 0.1722, 0.5424, 0.7941], ["O", 0.1564, 0.0507, 0.1819], ["Nd", 0.3651, 0.5644, 0.1085], ["Nd", 0.6673, 0.9524, 0.7777], ["Be", 0.8479, 0.8461, 0.6326], ["Be", 0.4874, 0.3376, 0.0774], ["Nd", 0.3376, 0.9359, 0.2056], ["Be", 0.4303, 0.1599, 0.3612], ["Nd", 0.0536, 0.7157, 0.1292], ["O", 0.8091, 0.3196, 0.9024], ["Be", 0.9442, 0.0632, 0.8919], ["Be", 0.62, 0.5474, 0.9676], ["Be", 0.4437, 0.1604, 0.7433], ["Nd", 0.1611, 0.1888, 0.7483], ["O", 0.2596, 0.7714, 0.103], ["Nd", 0.7347, 0.4997, 0.1875], ["Nd", 0.933, 0.4124, 0.6064], ["Be", 0.4126, 0.5801, 0.8399], ["O", 0.1166, 0.2904, 0.9118], ["O", 0.3434, 0.7904, 0.5659], ["O", 0.711, 0.937, 0.3614], ["Nd", 0.0534, 0.9789, 0.5296], ["O", 0.69, 0.3508, 0.3225], ["Be", 0.1903, 0.1068, 0.3133], ["O", 0.977, 0.5824, 0.7188], ["O", 0.5578, 0.4681, 0.0603], ["Be", 0.4986, 0.7528, 0.8879], ["Nd", 0.7394, 0.174, 0.0422], ["O", 0.7533, 0.4925, 0.592], ["O", 0.8658, 0.3341, 0.1725], ["Be", 0.2835, 0.7822, 0.9711], ["Be", 0.5683, 0.9221, 0.3639], ["O", 0.3507, 0.4676, 0.8963], ["Be", 0.7699, 0.0191, 0.4795], ["Be", 0.5452, 0.6971, 0.3291], ["O", 0.9612, 0.7926, 0.5832], ["O", 0.2028, 0.6028, 0.2745], ["O", 0.7418, 0.5984, 0.0024], ["O", 0.9092, 0.0448, 0.0221], ["Be", 0.89, 0.9006, 0.0106], ["O", 0.5175, 0.0699, 0.6771], ["O", 0.426, 0.2959, 0.7326], ["Be", 0.5322, 0.1027, 0.1635], ["Be", 0.461, 0.5764, 0.4494], ["O", 0.0432, 0.5862, 0.9666], ["O", 0.576, 0.0828, 0.912], ["O", 0.4061, 0.1305, 0.4928], ["Nd", 0.6769, 0.8166, 0.1278], ["Be", 0.0252, 0.6596, 0.6092], ["Be", 0.3025, 0.0459, 0.4983], ["Nd", 0.8637, 0.7149, 0.3891], ["O", 0.8478, 0.1103, 0.8097], ["O", 0.6591, 0.1123, 0.4775], ["O", 0.9271, 0.5853, 0.2391], ["O", 0.4231, 0.0655, 0.0691], ["Nd", 0.6526, 0.3201, 0.5232], ["O", 0.0253, 0.8327, 0.339], ["O", 0.319, 0.5812, 0.4839], ["Be", 0.5386, 0.9865, 0.0086], ["O", 0.6293, 0.0115, 0.1128], ["Be", 0.3028, 0.5361, 0.3503], ["O", 0.4412, 0.2724, 0.9627], ["O", 0.3676, 0.6916, 0.9182], ["Nd", 0.9745, 0.3953, 0.0039], ["O", 0.1549, 0.3845, 0.6613], ["O", 0.5679, 0.2432, 0.1496], ["O", 0.8826, 0.8446, 0.1442], ["Nd", 0.3406, 0.3755, 0.5561], ["O", 0.991, 0.1626, 0.6078], ["Be", 0.8661, 0.1248, 0.6644], ["O", 0.5543, 0.604, 0.8651], ["O", 0.8942, 0.0607, 0.4298], ["Be", 0.5268, 0.0597, 0.5375], ["O", 0.6799, 0.6681, 0.2873], ["Be", 0.4079, 0.3504, 0.8587], ["O", 0.8973, 0.3027, 0.4148], ["O", 0.0621, 0.028, 0.8397], ["O", 0.532, 0.6969, 0.4734], ["O", 0.0822, 0.1588, 0.3803], ["O", 0.4449, 0.5819, 0.3049], ["O", 0.2328, 0.0381, 0.6148], ["O", 0.7621, 0.7682, 0.6966], ["O", 0.372, 0.5865, 0.7064], ["Be", 0.3078, 0.6583, 0.6095], ["Be", 0.4632, 0.8091, 0.5096], ["Be", 0.674, 0.0766, 0.3344], ["Be", 0.5776, 0.2954, 0.2745], ["O", 0.4757, 0.294, 0.3589], ["Be", 0.3519, 0.3186, 0.287], ["O", 0.5222, 0.8505, 0.9848], ["O", 0.3536, 0.1076, 0.8361], ["Nd", 0.058, 0.4224, 0.3145], ["O", 0.2412, 0.9801, 0.394], ["O", 0.3091, 0.1786, 0.2834], ["Nd", 0.8703, 0.6909, 0.864], ["Nd", 0.2399, 0.2217, 0.0731], ["Be", 0.0979, 0.9105, 0.8954], ["O", 0.3716, 0.3667, 0.1554], ["O", 0.5149, 0.4753, 0.5288], ["Be", 0.8107, 0.2756, 0.2933], ["O", 0.5204, 0.8061, 0.7603], ["O", 0.0024, 0.8338, 0.953]]}, "structure_after_r2scan": {"lattice_angstrom": [[11.023, -0.02, 0.078], [-0.02, 11.123, -0.172], [0.078, -0.172, 11.629]], "sites_fractional": [["O", 0.8078, 0.9648, 0.6096], ["O", 0.2214, 0.8243, 0.8705], ["O", 0.7911, 0.3106, 0.7012], ["O", 0.5379, 0.9268, 0.4888], ["O", 0.7713, 0.8773, 0.9323], ["O", 0.5357, 0.0641, 0.2995], ["O", 0.0229, 0.576, 0.476], ["Nd", 0.1667, 0.7472, 0.4259], ["Nd", 0.3471, 0.9088, 0.7318], ["Nd", 0.9521, 0.996, 0.2463], ["O", 0.1505, 0.3985, 0.1197], ["O", 0.7846, 0.1474, 0.26], ["O", 0.1612, 0.7027, 0.628], ["O", 0.2654, 0.3965, 0.3691], ["Be", 0.45, 0.1355, 0.9417], ["O", 0.5122, 0.8192, 0.2798], ["Be", 0.9628, 0.1916, 0.4068], ["Be", 0.7828, 0.2975, 0.8346], ["Nd", 0.6024, 0.622, 0.6566], ["Nd", 0.1634, 0.583, 0.794], ["O", 0.1659, 0.0203, 0.1874], ["Nd", 0.3337, 0.5369, 0.1059], ["Nd", 0.6768, 0.9577, 0.7744], ["Be", 0.8365, 0.8295, 0.6208], ["Be", 0.4882, 0.3329, 0.0771], ["Nd", 0.3527, 0.9184, 0.186], ["Be", 0.4373, 0.1517, 0.3668], ["Nd", 0.0429, 0.7089, 0.1305], ["O", 0.7751, 0.3654, 0.9484], ["Be", 0.9906, 0.0947, 0.9113], ["Be", 0.5998, 0.5322, 0.9508], ["Be", 0.4392, 0.1525, 0.7455], ["Nd", 0.1802, 0.2026, 0.7631], ["O", 0.2527, 0.7571, 0.0943], ["Nd", 0.7354, 0.488, 0.1483], ["Nd", 0.9497, 0.4218, 0.5984], ["Be", 0.4114, 0.5641, 0.8319], ["O", 0.0887, 0.2084, 0.9404], ["O", 0.3518, 0.8002, 0.5578], ["O", 0.7298, 0.94, 0.3571], ["Nd", 0.0316, 0.9945, 0.5859], ["O", 0.6977, 0.3682, 0.3062], ["Be", 0.1875, 0.094, 0.3151], ["O", 0.97, 0.5956, 0.7123], ["O", 0.5383, 0.4689, 0.0555], ["Be", 0.4885, 0.773, 0.9072], ["Nd", 0.7596, 0.1622, 0.0449], ["O", 0.7678, 0.5266, 0.5428], ["O", 0.8871, 0.3273, 0.1658], ["Be", 0.2883, 0.7633, 0.9675], ["Be", 0.5818, 0.9215, 0.3597], ["O", 0.3163, 0.4627, 0.8873], ["Be", 0.7795, 0.0216, 0.4846], ["Be", 0.546, 0.6829, 0.3188], ["O", 0.9539, 0.7868, 0.5615], ["O", 0.2007, 0.6029, 0.2769], ["O", 0.7001, 0.6263, 0.9941], ["O", 0.9331, 0.0429, 0.0276], ["Be", 0.8941, 0.904, 0.0027], ["O", 0.5196, 0.0641, 0.6782], ["O", 0.3952, 0.2851, 0.7346], ["Be", 0.5439, 0.1063, 0.1691], ["Be", 0.4643, 0.5732, 0.4478], ["O", 0.0228, 0.574, 0.9576], ["O", 0.5839, 0.084, 0.9174], ["O", 0.4058, 0.1236, 0.4943], ["Nd", 0.6748, 0.8059, 0.1237], ["Be", 0.0212, 0.6663, 0.6031], ["Be", 0.2886, 0.0491, 0.5063], ["Nd", 0.8461, 0.6711, 0.3933], ["O", 0.856, 0.166, 0.8433], ["O", 0.6711, 0.1227, 0.4806], ["O", 0.9222, 0.5684, 0.2277], ["O", 0.4251, 0.0742, 0.0762], ["Nd", 0.6707, 0.3382, 0.5003], ["O", 0.009, 0.8036, 0.3173], ["O", 0.3164, 0.5856, 0.4849], ["Be", 0.5451, 0.993, 0.0147], ["O", 0.6387, 0.0114, 0.1143], ["Be", 0.3028, 0.5378, 0.3523], ["O", 0.4291, 0.274, 0.9624], ["O", 0.3906, 0.673, 0.9289], ["Nd", 0.99, 0.3802, 0.0016], ["O", 0.1519, 0.4006, 0.6821], ["O", 0.5828, 0.2469, 0.1455], ["O", 0.878, 0.8391, 0.1275], ["Nd", 0.3316, 0.3877, 0.5633], ["O", 0.9982, 0.1947, 0.6482], ["Be", 0.881, 0.2012, 0.7159], ["O", 0.5519, 0.5265, 0.8276], ["O", 0.9158, 0.0674, 0.443], ["Be", 0.5329, 0.0603, 0.5394], ["O", 0.6788, 0.6528, 0.2648], ["Be", 0.3956, 0.3512, 0.8591], ["O", 0.8952, 0.3144, 0.4133], ["O", 0.0603, 0.0073, 0.8152], ["O", 0.5457, 0.6912, 0.4671], ["O", 0.0756, 0.1886, 0.3287], ["O", 0.4421, 0.5728, 0.3068], ["O", 0.2317, 0.0499, 0.6294], ["O", 0.7586, 0.7598, 0.7027], ["O", 0.3643, 0.5998, 0.7042], ["Be", 0.3049, 0.6692, 0.6007], ["Be", 0.4752, 0.8092, 0.4985], ["Be", 0.6867, 0.0804, 0.3379], ["Be", 0.5801, 0.3051, 0.269], ["O", 0.4861, 0.2898, 0.364], ["Be", 0.3559, 0.3102, 0.2983], ["O", 0.4953, 0.8593, 0.0119], ["O", 0.3557, 0.0923, 0.843], ["Nd", 0.062, 0.4213, 0.3005], ["O", 0.2027, 0.987, 0.4151], ["O", 0.3133, 0.1648, 0.291], ["Nd", 0.8548, 0.689, 0.8681], ["Nd", 0.2421, 0.2016, 0.0958], ["Be", 0.0951, 0.8899, 0.8768], ["O", 0.3777, 0.3479, 0.1689], ["O", 0.5151, 0.4716, 0.5329], ["Be", 0.8186, 0.2843, 0.2821], ["O", 0.5242, 0.8093, 0.7852], ["O", 0.0003, 0.82, 0.9435]]}, "run_times": ["r²SCAN and HSE06 on the channel's crystal in our DFT code (8 atoms): 28 s on 16 vCPUs (AMD EPYC).", "melt, quench and vibrations of the glass with PET-MAD, 6 runs (121 atoms): 1,303 to 3,117 s each on 4 vCPUs (AMD EPYC, Intel Xeon).", "r²SCAN relaxation of the glass in our DFT code, 6 runs (121 atoms): 171 to 820 s each on 16 vCPUs (AMD EPYC, Intel Xeon).", "levels of the glass in our DFT code, once with HSE06 and twice with dielectric-dependent PBE0, 6 runs (121 atoms): 179 to 429 s each on 16 vCPUs (AMD EPYC, Intel Xeon).", "melt and quench of the insulator on the channel with PET-MAD, 10 runs (265 atoms): 615 to 1,478 s each on 16 vCPUs (AMD EPYC, Intel Xeon).", "r²SCAN relaxation of the stack in our DFT code, 10 runs (265 atoms): 274 to 364 s each on 16 vCPUs (AMD EPYC, Intel Xeon)."]}